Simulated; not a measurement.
{"formula": "NaSr2CeS4", "space_group": "P2/m", "property": "orbital make-up of the electronic states", "method": {"name": "r²SCAN+rVV10, with Löwdin's projections of the states", "program": "our DFT code", "known_error": "In our tests on 61 crystals, our DFT code and VASP agreed within 0.05 eV on a centre and 1 point on a share nine times in ten, but another choice of orbitals often changes a share by 10 to 60% of itself, and typically moves a centre by 0.1 eV, or by 0.3 for an early metal's d and 0.7 for a metal's p."}, "notes": ["Our DFT code projects the states on free atoms' orbitals, made orthogonal by Löwdin's method, and our own script averages over energy, so counts and shares are approximate.", "A shell's centre is the mean energy of the middle 80% of its filled states, over all its element's atoms, and its marks are the means around their 10% and 90% points. Its count includes its share of the bonds, so a formally empty shell has one too.", "Energies are from the valence-band top, and states are counted down to −12 eV, or −17 for Ce 5d and S 3p. A shell may have gaps between its marks, so its centre is a mean and needn't be a level. Weight in a distant band can pull a mark far out, and the centre too.", "The shares of the highest filled and the lowest empty state are means over any states that are degenerate with them. Those within 0.3 eV can differ, since a flatter band nearby can outweigh that state.", "The rest of the states lies in shells that aren't named, such as most elements' outer s, or in no orbital, as between the atoms. Most metals' empty p shells aren't projected on, so their neighbours' counts and shares take in part of that weight.", "The empty d shell of Sr is projected on for the shares, and not for the counts.", "The d shells of Sr and Ce are wide enough to take in part of the neighbours' states, so their weight in the filled states can be too high.", "These states are calculated without spin–orbit coupling, which would split Ce 4f.", "The remaining notes are on the crystal's structure and ground state.", "r²SCAN leaves the 4f electron of trivalent Ce at the Fermi level, which can make an insulator a metal. A partly filled 4f shell has several states in r²SCAN, and a calculation can end in one that is up to 0.1 eV per atom above the lowest.", "Beside the open 4f shell of trivalent Ce, Eu or Yb, the gap in r²SCAN+rVV10 usually opens at the 4f levels, and was 4 to 8 times too narrow in our tests on five oxides.", "r²SCAN+rVV10 can choose the wrong magnetic order, or give one to a crystal that really has none."], "caution": "The crystal's structure or ground state is in some doubt; see the notes after the results.", "values": {"filled_shells": {"Ce 5d": {"electrons_per_atom": 1.7, "centre_eV": null, "lower_mark_eV": null, "upper_mark_eV": -2.6}, "Ce 4f": {"electrons_per_atom": 1.2, "centre_eV": -0.25, "lower_mark_eV": -2.4, "upper_mark_eV": 0.0}, "S 3p": {"electrons_per_atom": 5.1, "centre_eV": -2.84, "lower_mark_eV": -3.8, "upper_mark_eV": -2.0}}, "shares_within_0.3_eV_of_the_valence_band_top_percent": {"Ce 4f": 99}, "shares_within_0.3_eV_of_the_conduction_band_bottom_percent": {"Ce 5d": 50, "Sr 4d": 33, "Ce 4f": 11, "S 3p": 2, "the rest": 3}, "shares_of_the_highest_filled_state_percent": {"Ce 4f": 99}, "shares_of_the_lowest_empty_state_percent": {"Ce 5d": 54, "Sr 4d": 41, "S 3p": 1, "the rest": 4}}, "structure": {"cell": {"a": 7.176, "b": 4.208, "c": 7.204, "beta": 108.84}, "sites": [["Na", "1a", 0, 0, 0], ["Sr", "1f", 0, 0.5, 0.5], ["Sr", "1g", 0.5, 0, 0.5], ["Ce", "1e", 0.5, 0.5, 0], ["S", "2m", 0.2575, 0, 0.7617], ["S", "2n", 0.2582, 0.5, 0.244]], "relaxed_in": "r²SCAN+rVV10", "starting_structure": "a calculated one from the Alexandria database"}, "ground_state": {"method": "r²SCAN+rVV10", "program": "our DFT code", "energy_above_hull_meV_per_atom": 30, "magnetic_order": "antiferromagnetic", "kind_of_order_is_decided_in_this_method": false}, "notes_on_the_results": {"notes": ["Part of Ce 5d lies far down, among the s bands, which pull its lower mark down to −12.5 eV, and can pull its centre too, which comes out at −4.30 eV, so neither is given as a value.", "The remaining notes are on the crystal's structure and ground state.", "The magnetic order is undecided, since the states that were compared may fill their orbitals differently."]}, "run_times": {"this_property": ["Our DFT code, r²SCAN+rVV10 single point with density of states, 2 runs (16 atoms, 100 k-points, 448-point k-mesh for the density of states, spin-polarised): 96 s to 2.3 min each on 16 vCPUs (Intel Xeon).", "Of these, the runs added for the analysis of the shells (methods run: r²SCAN+rVV10) used 37 vCPU-minutes.", "Of these, the runs added for the analysis of the band edges (methods run: r²SCAN+rVV10) used 26 vCPU-minutes.", "A calculation may also rest on runs that weren't added for it."]}}